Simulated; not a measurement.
{"formula": "NbAuGaAl", "space_group": "Pmmm", "property": "orbital make-up of the electronic states", "method": {"name": "r²SCAN, with Löwdin's projections of the states", "program": "our DFT code", "known_error": "In our tests on 61 crystals, our DFT code and VASP agreed within 0.05 eV on a centre and 1 point on a share nine times in ten, but another choice of orbitals often changes a share by 10 to 60% of itself, and typically moves a centre by 0.1 eV, or by 0.3 for an early metal's d and 0.7 for a metal's p."}, "notes": ["Our DFT code projects the states on free atoms' orbitals, made orthogonal by Löwdin's method, and our own script averages over energy, so counts and shares are approximate.", "A shell's centre is the mean energy of the middle 80% of its filled states, over all its element's atoms, and its marks are the means around their 10% and 90% points. Its count includes its share of the bonds, so a formally empty shell has one too.", "Energies are from the Fermi level, and states are counted down to −12 eV, or −17 for Nb 4d, Ga 4s, Ga 4p and Al 3p. A shell may have gaps between its marks, so its centre is a mean and needn't be a level. Weight in a distant band can pull a mark far out, and the centre too.", "Densities of states are of both spins, and are converged to about 5%, except beside narrow peaks and in dips. Those at the Fermi level are averaged over about 0.1 eV, so beside a steep edge they take in its tail.", "The rest of the states lies in shells that aren't named, such as most elements' outer s, or in no orbital, as between the atoms. Most metals' empty p shells aren't projected on, so their neighbours' counts and shares take in part of that weight.", "These states are calculated without spin–orbit coupling, which would split Au 5d."], "values": {"filled_shells": {"Nb 4d": {"electrons_per_atom": 4.7, "centre_eV": -2.44, "lower_mark_eV": -6.6, "upper_mark_eV": -0.5}, "Au 5d": {"electrons_per_atom": 9.5, "centre_eV": -5.66, "lower_mark_eV": -6.9, "upper_mark_eV": -3.4}, "Ga 4s": {"electrons_per_atom": 1.1, "centre_eV": -7.39, "lower_mark_eV": -9.9, "upper_mark_eV": -3.0}, "Ga 4p": {"electrons_per_atom": 2.2, "centre_eV": -4.14, "lower_mark_eV": -8.0, "upper_mark_eV": -1.4}, "Al 3p": {"electrons_per_atom": 2.1, "centre_eV": -4.35, "lower_mark_eV": -8.7, "upper_mark_eV": -1.3}}, "states_at_the_fermi_level_per_eV_per_atom": 0.22, "mean_states_per_eV_per_atom_in_ranges_from_the_fermi_level": {"−1.5 to 0 eV": 0.42, "−0.3 to 0 eV": 0.34, "0 to 0.3 eV": 0.21, "0 to 1.5 eV": 0.49}, "shares_at_the_fermi_level_percent": {"Nb 4d": 63, "Ga 4p": 11, "Al 3p": 10, "Au 5d": 7, "Ga 4s": 2, "the rest": 8}, "states_at_the_fermi_level_per_eV_per_atom_of_its_element": {"Nb 4d": 0.56, "Au 5d": 0.059, "Ga 4s": 0.014, "Ga 4p": 0.094, "Al 3p": 0.087}}, "structure": {"cell": {"a": 3.775, "b": 4.062, "c": 4.209}, "sites": [["Nb", "1a", 0, 0, 0], ["Au", "1g", 0, 0.5, 0.5], ["Ga", "1f", 0.5, 0.5, 0], ["Al", "1d", 0.5, 0, 0.5]], "relaxed_in": "r²SCAN", "starting_structure": "a calculated one from the Alexandria database"}, "ground_state": {"method": "r²SCAN", "program": "our DFT code", "energy_above_hull_meV_per_atom": 35, "magnetic_order": "none"}, "notes_on_the_results": {"notes": ["Within 1.5 eV of the Fermi level the density of states, per eV and atom and averaged over about 0.1 eV, is highest (0.68) at +0.90 eV. Within 1.5 eV of the Fermi level it is lowest (0.19) at +0.10 eV."]}, "run_times": {"this_property": ["Our DFT code, r²SCAN single point with density of states (4 atoms, 810 k-points, 4,352-point k-mesh for the density of states): 32 s on 4 vCPUs (AMD EPYC)."]}}